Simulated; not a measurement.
{"formula": "CaPtGe2Si", "space_group": "I4mm", "property": "optical response and colour of a metal", "method": {"name": "r²SCAN", "program": "dft", "known_error": "In our tests on 21 metals, its reflectance near 633 nm missed the measured one by 4 percentage points in the median, but by 19 to 28 in copper, TiN and AuAl₂, and in an earlier test by 38 in VN."}, "notes": ["The spectrum is that of independent particles, without local fields or spin–orbit coupling. The free electrons' damping isn't calculated, but taken as 0.1 eV. The transitions between bands are smeared by 0.1 eV, and their lifetimes, which would smooth peaks and dips, are left out.", "A reflectance is a flat surface's at normal incidence, and the colour is that of its mirror reflection in daylight. They and ε are means over polarisations. The film is free-standing and has that mean ε, and the sunlight is AM1.5G. The sphere is far smaller than the wavelength, and a value for a range is a mean over photon energy. The dip is the lowest clear local minimum from 390 to 750 nm, and its place is only rough.", "The lowest plasmon is taken as the first energy at which ε₁ rises through zero with an ε₂ under 2, or under 5 if that zero is sharp. The strongest peak of energy loss can lie far higher. Over 8 eV ε₁ often grazes zero, so the plasmon can be many eV wide, and another zero could have counted. Its energy hasn't been tested against measurement."], "values": {"unscreened_plasma_energy_of_free_electrons_eV": 5.06, "least_unscreened_plasma_energy_over_polarisations_eV": 4.63, "polarisation_of_plasmon_and_onset": "across c", "lowest_plasmon_eV": 16.03, "interband_onset_eV": null, "reflectance_percent": {"450 nm": 49, "550 nm": 46, "633 nm": 53, "650 nm": 55}, "permittivity_at_633_nm": {"ε1": -3.0, "ε2": 14}, "dip_in_reflectance": {"wavelength_nm": 510, "reflectance_percent": 45}, "interband_ε2": {"0.5 eV": 40, "0.75 eV": 41, "1 eV": 35, "1.25 eV": 30, "1.5 eV": 23, "2 eV": 13, "3 eV": 21, "5 eV": 7.7}, "plasmonic_quality_−ε1/ε2_at_633_nm": 0.21, "colour_CIELAB": {"L*": 74, "a*": 6, "b*": -2, "C*": 6}, "sunlight_absorbed_by_an_opaque_piece_percent": 41, "daylight_through_a_10_nm_film_percent": 33, "width_of_hyperbolic_range_eV": 0.0, "absorption_of_a_small_sphere_in_water_um2_per_um3": {"400 to 700 nm": 14, "700 to 1350 nm": 5.3}, "mean_interband_ε2_from_800_to_2500_nm": 34}, "structure": {"cell": {"a": 4.371, "c": 9.938}, "sites": [["Ca", "2a", 0, 0, 0], ["Pt", "2a", 0, 0, 0.366], ["Ge", "4b", 0, 0.5, 0.2421], ["Si", "2a", 0, 0, 0.5997]], "relaxed_in": "r²SCAN", "starting_structure": "a calculated one from the Open Quantum Materials Database"}, "ground_state": {"method": "r²SCAN", "program": "dft", "energy_above_hull_meV_per_atom": 77, "magnetic_order": "none"}, "notes_on_the_results": {"notes": ["The free electrons' plasma energy is 5.06 eV (5.3 across c and 4.6 along c). The plasmon is given for light polarised across c, where the crystal conducts best. That polarisation's ε₁ first rises through zero at 2.37 eV, but with an ε₂ of 13 that is too damped to count as a plasmon. The lowest zero that is sharp, or has little loss, is the plasmon at 16.03 eV.", "Up to 8 eV, the mean ε₂ of the transitions between bands has local peaks of 21 at 3.0 eV and 6.7 at 6.7 eV. For light polarised across c, the ε₂ of the transitions between bands is already over 1 at 0.3 eV, the lowest energy that is looked at, so no onset is given. A clear window, in which it stays under 1 just above the plasmon, is looked for only where the plasmon lies under 5 eV.", "At 633 nm, by axis, ε is −6.8 + 15i across c and 4.6 + 12i along c. Depending on the polarisation, it reflects 60% across c and 40% along c, a contrast of 20 points.", "The absorption of a small sphere of it in water has no strong, clear peak between 0.5 and 5 eV, but rises to 73 μm² per μm³ by 5 eV. The sphere's plasmon needs ε₁ near −3.5 and a small ε₂.", "From 1.15 eV to 2.37 eV, ε₁ is negative for one polarisation and positive for another, and that is the widest of several such stretches. But to count as hyperbolic it has to be larger in size than ε₂ in both, and no such range is 0.05 eV wide. Within that stretch it comes nearest at 1.98 eV, where ε is −6.3 + 15i across c and 5.0 + 12i along c."]}, "run_times": {"this_property": ["r²SCAN single point with independent-particle optics (5 atoms, 600 k-points, 70 bands, k·p interpolation between the k-points): 45 s on 4 vCPUs (AMD EPYC)."]}}